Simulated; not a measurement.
{"formula": "DyPdGe", "space_group": "Imm2", "property": "plasma frequency and Fermi velocity", "method": {"name": "r²SCAN", "program": "Our DFT code and BoltzTraP2 26.3.1", "known_error": "In our tests on 28 metals, its plasma frequencies missed the measured ones by 13% in the median and were mostly too high, most of all in the magnets Fe and FeSn, at 1.7 and 2.6 times the measured."}, "notes": ["BoltzTraP2 interpolated the bands from 1855 irreducible k-points. The sums over the Fermi surface are at 300 K, without spin–orbit coupling. The plasma frequency is Drude's, unscreened. All electrons are taken to have one mean free path λ, which isn't calculated. Correlations that make electrons heavier are left out.", "The remaining notes are on the crystal's structure and ground state.", "Dy is calculated as trivalent, with its 4f electrons held in the core, so their moment and levels are left out. Its PAW file is pslibrary's, regenerated with an added f projector that was set by agreement with VASP."], "values": {"plasma_frequency_eV": 2.97, "rms_fermi_velocity_1e5_m_per_s": 4.13, "resistivity_times_mean_free_path_1e-16_ohm_m2": 27.6, "lowest_plasma_frequency_eV": 2.04, "highest_plasma_frequency_eV": 3.87, "resistivity_times_mean_free_path_along_best_axis_1e-16_ohm_m2": 15.1, "resistivity_times_mean_free_path_along_worst_axis_1e-16_ohm_m2": 53.7}, "structure": {"cell": {"a": 4.374, "b": 20.967, "c": 7.572}, "sites": [["Dy", "2a", 0, 0, 0], ["Dy", "2b", 0, 0.5, 0.0812], ["Dy", "4d", 0, 0.1664, 0.0822], ["Dy", "4d", 0, 0.3326, 0.0081], ["Pd", "4d", 0, 0.0726, 0.371], ["Pd", "4d", 0, 0.2337, 0.7152], ["Pd", "4d", 0, 0.3955, 0.3749], ["Ge", "4d", 0, 0.0928, 0.7034], ["Ge", "4d", 0, 0.2646, 0.3859], ["Ge", "4d", 0, 0.4355, 0.7023]], "relaxed_in": "r²SCAN", "starting_structure": "a calculated one from the Materials Project"}, "ground_state": {"method": "r²SCAN", "program": "our DFT code", "energy_above_hull_meV_per_atom": 0, "magnetic_order_without_4f_moments": "none"}, "notes_on_the_results": {"notes": ["The plasma frequency is 3.87 eV along a, 2.69 along c and 2.04 along b, with a root mean square of 2.97. On their own k-mesh, these sums have 0.38 states per eV and atom at the Fermi level.", "The resistivity times λ is 15.1 × 10⁻¹⁶ Ω m² along a, 41.7 along c and 53.7 along b, with a harmonic mean of 27.6."]}, "run_times": {"this_property": ["Our DFT code, r²SCAN single point with band energies, 11 runs (18 atoms, 200 k-points): from 29 s (bands at 48 k-points) to 2.6 min (bands at 618 k-points) on 16 vCPUs (AMD EPYC), summing to 19 min.", "BoltzTraP2, band interpolation and Boltzmann transport, 5 runs (18 atoms, 8 bands): from 2 s (48 irreducible k-points) to 16 s (1,855 irreducible k-points) on 4 vCPUs (Intel Xeon), summing to 29 s.", "Together these used 5.0 vCPU-hours."]}}